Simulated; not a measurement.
{"formula": "Ta2O5", "space_group": "C2/c", "property": "point defect", "of": {"defect": "interstitial Cu"}, "method": {"name": "DD-RSH-CAM supercell at one k-point, with the atoms relaxed from where r²SCAN left them after a search in PBEsol, and corrected for its size, with r²SCAN's changes of energy in a larger supercell of 168 atoms", "program": "VASP 6.6.1, with our DFT code for the band gap and the permittivities, and pydefect 0.10.1 for the correction", "known_error": "Only four levels of V to Ni in semiconductors were checked, which were 0.5 eV from measured ones on average and up to 1.2; those tests had no larger supercell and no relaxation in the hybrid. This method failed a later check on impurities of many sorts, though it would have passed without the cases in Ge. It missed 6 of 24 measured levels, and we allowed at most a fifth. With each missed one put at a band edge, it was off by 19% of the gap on average, and a guess of mid-gap by 28%. That leaves out 82 more, which it hadn't settled or hadn't been run for. Of the 17 in hosts other than Ge it missed 3, and was off by 14%, against that guess's 25%."}, "notes": ["Charges from +3 to −1 were calculated, in a supercell of 70 atoms whose images lie 9.7 Å apart. There, at one mean-value k-point, away from Γ, VASP relaxed 33 defect structures with PBEsol, and then, with r²SCAN, the best at each charge that the defect held. A relaxation stops, often at its first step in the second functional, once it is predicted to gain under 4 meV more in the first or 8 meV in the second, and that gain is counted. One that runs out of steps may have up to 50 meV left. The size correction (after Kumagai and Oba) uses a static permittivity of 20 to 47 by axis.", "VASP then relaxed the perfect cell and four of the defect's structures in DD-RSH-CAM, on the same lattice. The perfect cell's atoms moved by up to 0.07 Å, which gained 0.40 eV, and the defect's structures were given the same moves beforehand. The valence-band top is the perfect cell's highest level, moved by r²SCAN's step from its k-point to the true top. The gap of 5.71 eV is DD-RSH-CAM's by our DFT code on r²SCAN's structure, plus the 0.03 eV by which relaxing widened it at the cell's k-point. These values leave out spin–orbit coupling, which narrows the ground state's gap by 0.04 eV. DD-RSH-CAM's share of exact exchange falls from 100% at short range to 20% at long range, which is the inverse of the crystal's electronic permittivity, and is half way between at 0.3 Å. Where a band edge is made of d levels whose shell isn't full, DD-RSH-CAM's gap can be far too wide: by 1 to 3 eV in the monoxides from MnO to NiO (Liu et al., 2020, J. Phys.: Condens. Matter 32, 015502). In our tests it is 0.7 eV too wide in TiO₂, whose shell is empty, and in LiCoO₂, whose cobalt has no moment, it is 6.5 eV where HSE06 gives 4.2.", "Where Cu has a partly filled d or f shell, its levels are less sure, since its starting structures and spins come from semilocal functionals, and a hybrid too can misplace such a shell.", "No charge more positive than +3 was calculated, though it may reach one, so a level may be missing. Each charge's spin was chosen at a k-point that splits degenerate levels, and in PBEsol unless another came close there, so a higher one may be the true one. Only its likeliest places were calculated, so a lower one may have been missed. Only the nearest neighbours are listed, so longer bonds may be left out.", "A shallow level's depth isn't the hybrid's own, since the model takes its mass and permittivity from the study in r²SCAN.", "The remaining notes are on the crystal's structure and ground state.", "In a wide-gap oxide of Ti, V, Nb, Ta, Mo or W, the gap in r²SCAN is typically 0 to 15% below the measured edge of absorption, by our tests."], "values": {"host_band_gap_eV": 5.71, "stable_charges": [3, 2, 1, 0], "further_charges_may_be_stable": true, "transition_levels": [{"charges": "+3/+2", "above_valence_band_eV": 1.09, "below_conduction_band_eV": 4.62}, {"charges": "+2/+1", "above_valence_band_eV": 4.23, "below_conduction_band_eV": 1.48}, {"charges": "+1/0", "above_valence_band_eV": 5.68, "below_conduction_band_eV": 0.03, "kind": "shallow donor"}], "capture_of_a_carrier": {"charge_before": 1, "captures": "hole", "zero_phonon_line_eV": 4.23, "relaxation_energy_eV": 1.36, "mean_phonon_energy_meV": 54, "huang_rhys_factor": null, "classical_barrier_to_nonradiative_capture_eV": 1.51, "emission_peak_if_radiative_eV": 2.87, "emission_width_at_300_K_eV": 0.72}}, "structure": {"cell": {"a": 12.82, "b": 4.867, "c": 5.534, "beta": 103.83}, "sites": [["Ta", "8f", 0.1403, 0.2463, 0.2653], ["O", "4e", 0, 0.1032, 0.25], ["O", "8f", 0.1103, 0.4452, 0.975], ["O", "8f", 0.2049, 0.0707, 0.6276]], "relaxed_in": "r²SCAN", "starting_structure": "a calculated one from the Open Quantum Materials Database"}, "ground_state": {"method": "r²SCAN", "program": "our DFT code", "energy_above_hull_meV_per_atom": 0, "magnetic_order": "none"}, "notes_on_the_results": {"notes": ["With r²SCAN, VASP also relaxed the states that are stable or nearly so in a larger supercell, of 168 atoms whose images lie 12.8 Å apart, and corrected them likewise. That changed their energies by +0.10 eV at +3, +0.01 eV at +2 and 0.00 eV at +1. DD-RSH-CAM wasn't run in that cell, and its energies at those charges are given the same changes.", "As the Fermi level rises through the gap, the defect's charge goes from +3 to +2, then +1, then 0. (+3/+2) lies 1.09 eV above the valence-band top and 4.62 eV below the conduction-band bottom. (+2/+1) lies 4.23 eV above the valence-band top and 1.48 eV below the conduction-band bottom. (+1/0) is shallow: no deeper state of its electron was found, and a hydrogen-like model with a calculated band mass of 2 free-electron masses binds it by roughly 0.03 eV. No negative state was found to be stable in the gap.", "Counting from the valence-band top, the study from r²SCAN's energies, in HSE06's gap of 4.7 eV, has (+3/+2) at 1.34 eV; (+2/+1) at 2.39 eV; (+1/0) shallow, about 0.03 eV from the conduction-band bottom by a hydrogen-like model. That puts (+3/+2) 3.35 eV and (+2/+1) 2.30 eV below HSE06's conduction-band bottom.", "At a charge of +1, it has 3 O at 1.96 Å. At a charge of +2, with one unpaired electron and 86% of the atoms' spin on one Cu, it has 5 O at 1.93 to 2.17 Å. At a charge of +3, with two unpaired electrons and 60% of the atoms' spin on one Cu, it has 6 O at 1.90 to 2.06 Å.", "In DD-RSH-CAM some of the charge is in a band at a charge of 0, so that state is left out.", "The defect's own relaxation in DD-RSH-CAM gained 0.17 eV at +3, 0.05 eV at +2 and 0.02 eV at +1.", "At a charge of +1 the defect can capture a hole from the valence-band top, which frees 4.23 eV. The atoms then move, by 6.2 amu^½ Å in mass-weighted distance, and give 1.36 eV to phonons, so the emission peaks at 2.87 eV. Of that relaxation, 0.36 eV is the correction for the cell's size, mostly for the ions' polarisation beyond it. The motion and its forces are only those within the cell. By the forces that set off that motion, the phonons' mean energy is 54 meV, and so the Huang–Rhys factor is 25. That makes the band 0.64 eV wide at half its height in the cold, and 0.72 eV at 300 K. The two states' parabolas cross 1.5 eV up, which is the classical barrier to capture without light. Any error in DD-RSH-CAM's gap passes into these energies. Stiff modes rule the phonons' mean energy, and far softer ones the atoms' motion, so that Huang–Rhys factor can't be trusted. This isn't the light of a transition within Cu's own d or f shells, which wasn't calculated. This hybrid's light wasn't checked against measurement.", "These further numbers aren't settled. A state at a charge of 0 isn't counted, since some of the charge is in a band. If it is counted, then by DD-RSH-CAM's own states, at +3, +2, +1 and 0, (+1/0) lies 0.51 eV below the conduction-band bottom. The energy of so spread an electron depends on the cell. At its one k-point, the perfect crystal's lowest empty level lies 0.00 eV above the conduction-band bottom, and the electron gains up to 0.37 eV by exchange with itself.", "The functionals r²SCAN, HSE06 and DD-RSH-CAM agree that this defect can turn positive (a donor level), and that it is stable at a charge of +3, +2, +1 and 0. A level counts here however deep it is, and needn't dope the crystal. Further charges may be stable in each. Of the levels that can be compared, (+2/+1) differs most: r²SCAN, HSE06 and DD-RSH-CAM put it 51%, 54% and 74% of the way up their gaps, and differ by 23% of the gap. These results aren't independent: each hybrid starts from r²SCAN's structures and spins and tries no other charge, and r²SCAN takes HSE06's band edges.", "Across a series of dopants between the atoms in this crystal, r²SCAN, HSE06 and DD-RSH-CAM mostly agree on the trend of the levels that all three give as values. Among 7 dopants, 13 pairs of those levels have the same charges and lie at least 5% of the gap apart in some functional, and all three put 11 of these pairs in the same order. That leaves out any level that one of them doesn't settle, on which they may agree less. On whether a dopant can turn positive, negative, both or neither anywhere in the gap, they agree for 6 of the 6 whose stable charges all three give."]}, "run_times": {"this_property": ["Our DFT code, r²SCAN DFPT permittivity and Born charges with their ground state (14 atoms, 60 k-points, further k-points of its own for the field's response): 9 s on 16 vCPUs (Intel Xeon).", "Our DFT code, RPA@r²SCAN dielectric matrix at one q-point with its ground state (14 atoms, 6 k-points, 699 empty bands, 150 eV screening cutoff): 12 s on 16 vCPUs (AMD EPYC).", "Our DFT code, DD-RSH-CAM single point (14 atoms, 36 k-points): 28 s on 16 vCPUs (AMD EPYC).", "Our DFT code, DD-RSH-CAM's screened stand-in single point with band energies (14 atoms, 36 k-points, bands at 7 k-points): 66 s on 16 vCPUs (AMD EPYC).", "Our DFT code, r²SCAN single point (14 atoms, 60 k-points): 4 s on 4 vCPUs (AMD EPYC).", "Our DFT code, HSE06 single point with band energies (14 atoms, 36 k-points, bands at 7 k-points): 61 s on 16 vCPUs (AMD EPYC).", "Our DFT code, r²SCAN single point with band energies (14 atoms, 120 k-points, bands at 4 k-points): 8 s on 4 vCPUs (AMD EPYC).", "Our DFT code, r²SCAN DFPT Γ-point phonons, permittivity and Born charges with their ground state (14 atoms, 60 k-points, further k-points of its own for the field's response): 23 s on 16 vCPUs (AMD EPYC).", "pydefect, finite-size charge corrections, 47 runs: 2 to 4 s each on 4 vCPUs, summing to 1.9 min.", "Its runs, timed or not, include those on the perfect crystal, and the semilocal search for the defect's structures."]}}